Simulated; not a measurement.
{"subject": "Diffusion of Pb along the coincidence interface of Cu(111) with N-terminated WC-type TaN(0001)", "series": ["Solutes and the host's own atoms diffusing along the coincidence interface of Cu(111) with N-terminated WC-type TaN(0001), in which the moving element changes", "Diffusion of Pb along interfaces of Cu (fcc), in which the liner or cap changes"], "method": "Plane-wave PAW r²SCAN, at a cutoff of 510 eV, with no spin–orbit coupling, zero-point energy, tunnelling or entropy. The periodic cell has 147 sites and one defect, 8.8 Å from its images. Its size is fixed, as are the atoms at its second interface, 14.0 Å away through the Cu and 9.9 Å on the other side. The perfect crystal's cell has 108 sites, and meshes that are about as dense. A learned potential proposed the defect's forms and the hops between them, some of several atoms at once, from 4.5 Å into the Cu, where heights are negative, to 1.0 Å beyond the interface. The guest wasn't tried on the sites of the TaN or inside that, where it may lie lower. An optimiser of ours then relaxed on r²SCAN's forces the forms that might be lowest, and the forms and saddles of the lowest routes, aiming at 0.03 eV/Å, on 6 k-points and with a Gaussian smearing of 0.25 eV. Those runs had no spin. Hops in which atoms pass from site to site in a ring round the cell were left out. Each relaxed hop was traced from end to end, in steps that move no atom by more than about 1 Å, so a short one may have no points but its ends and its top. No frequencies were calculated. Each energy is a single point on 35 k-points, with a search for lower electronic states, extrapolated from a smearing of 0.15 eV. There the program solves a few k-points and interpolates to the rest, and the search's trials take a coarser mesh. The other methods are such single points on r²SCAN's deciding structures, on 35 k-points, scaled to their own volume of Cu: PBEsol (480 eV, lengths × 0.9964) and RPBE (480 eV, lengths × 1.0269). Lengths, charges and moments are r²SCAN's. A route is a chain of hops that carries Pb on without end, at least partly along the named direction, and its migration barrier is its highest point over that defect's lowest form. A guest and its vacancy or extra atom travel together, within about half the cell's width, so routes on which they part are left out. Each activation energy counts from the lowest state in its own cell, so where the interface binds the mover it can have a higher one than the crystal and still carry more. An activation energy adds the cost of forming that defect from the lowest state of Pb in the same cell, with the host's atoms taken from or given to the perfect crystal.", "known_errors": "In random cases without a gap, a second search, twice as hard and on another potential, changed the easiest direction's value by 0.03 eV on average (2% of the mean value), and by over 0.1 eV in 4 of 32, and the other direction's by 0.02 eV on average (1% of the mean value), and by over 0.1 eV in 3 of 32. In tests, mostly of metals' grain boundaries, a new search in a cell of about twice the area changed the easiest direction's value by 0.15 eV on average (8% of the mean value), and by over 0.1 eV in 7 of 12, and the other direction's by 0.13 eV on average (6% of the mean value), and by over 0.1 eV in 3 of 11. One ordered boundary or interface at 0 K isn't a real one, which is more disordered and has many routes.", "lab_check": "This sort missed its lab check, of activation energies along wires' interfaces. Differences between liners or caps were off by 0.39 eV, or 128% of their measured size. Real liners and caps are often amorphous, and ours are crystals.", "clean_interface": {"method": "r²SCAN", "surface_cells_of_wire_and_partner": [4, 3], "angle_between_their_shortest_lattice_vectors_deg": 30.0, "wire_strain_percent": 0, "partner_principal_strains_percent": [-0.6, -0.6], "wire_thickness_A": 14.0, "partner_thickness_A": 9.9, "wire_atoms_in_a_full_layer": 12, "wire_atoms_added_at_the_interface": 0, "wires_outer_layers": [{"atoms": 12, "spacing_from_the_partners_first_layer_A": 1.65}], "pairs_across_the_interface": {"Cu-N": {"shortest_A": 1.88, "within_2.44_A": {"pairs_per_nm2": 31.6, "mean_A": 2.1}}, "Cu-Ta": {"shortest_A": 2.92, "within_3.62_A": {"pairs_per_nm2": 40.6, "mean_A": 3.34}}}, "work_of_parting_one_layer_within_the_wire_J_m2": 3.32, "found_by": "learned potentials' searches over translations and the number of the wire's atoms, with the lowest forms relaxed in r²SCAN. The orientation and termination were chosen, and the interface was kept sharp."}, "in_the_perfect_crystal": [{"defect": "Pb on a site", "searched": {"PET-MAD": {"starts": 5, "forms": 1}, "r²SCAN": {"forms": 1}}, "forms": [{"form": "A", "Pb": {"neighbours_A": {"Cu": [2.65, 2.65, 2.65, 2.65, 2.65, 2.65, 2.65, 2.65, 2.65, 2.65, 2.65, 2.65]}, "next_atom_beyond_those_A": 3.59, "Voronoi_volume_A3": 13.2, "from_the_nearest_Cu_site_A": 0.0, "Bader_charge_e": 0.12}, "over_the_lowest_form_eV": {"r²SCAN": 0.0}}], "lowest_form_over_the_lowest_state_of_Pb_here_eV": {"r²SCAN": 0.0, "PBEsol": 0.0, "RPBE": 0.0}}, {"defect": "Pb in place of Cu, with one Cu vacancy", "searched": {"PET-MAD": {"starts": 20, "forms": 5, "paths": 9}, "r²SCAN": {"forms": 2, "paths": 2, "further_tops_looked_at": 1}}, "forms": [{"form": "A", "Pb": {"neighbours_A": {"Cu": [2.58, 2.58, 2.58, 2.58, 2.65, 2.65, 2.76, 2.76, 2.76, 2.76, 2.85]}, "next_atom_beyond_those_A": 3.34, "Voronoi_volume_A3": 14.8, "from_the_nearest_Cu_site_A": 0.31, "Bader_charge_e": 0.17}, "emptiest_Cu_site_before_it_was_emptied": {"neighbours_A": {"Cu": [2.53, 2.53, 2.53, 2.53, 2.53, 2.53, 2.53, 2.53, 2.53, 2.53, 2.53, 2.53]}, "next_atom_beyond_those_A": 3.58, "Voronoi_volume_A3": 11.4}, "nearest_atom_to_that_site_now_A": 2.22, "Pb_to_that_A": 2.22, "over_the_lowest_form_eV": {"r²SCAN": 0.0}}, {"form": "B", "Pb": {"neighbours_A": {"Cu": [2.64, 2.65, 2.65, 2.65, 2.65, 2.65, 2.65, 2.66, 2.66, 2.66, 2.66, 2.67]}, "next_atom_beyond_those_A": 3.57, "Voronoi_volume_A3": 13.2, "from_the_nearest_Cu_site_A": 0.02, "Bader_charge_e": 0.13}, "emptiest_Cu_site_before_it_was_emptied": {"neighbours_A": {"Cu": [2.53, 2.53, 2.53, 2.53, 2.53, 2.53, 2.53, 2.53, 2.53, 2.53, 2.53, 2.53]}, "next_atom_beyond_those_A": 3.58, "Voronoi_volume_A3": 11.4}, "nearest_atom_to_that_site_now_A": 2.4, "Pb_to_that_A": 4.36, "over_the_lowest_form_eV": {"r²SCAN": 0.5}}], "lowest_form_over_the_lowest_state_of_Pb_here_eV": {"r²SCAN": 0.63, "PBEsol": 0.73, "RPBE": 0.55}, "main_hops": [{"hop": 1, "between_forms": ["A", "A"], "atoms_that_move_A": [["Pb", 1.91]], "Pb_at_the_top": {"neighbours_A": {"Cu": [2.49, 2.49, 2.49, 2.49, 2.83, 2.83, 2.83, 2.83]}, "next_atom_beyond_those_A": 3.33, "Voronoi_volume_A3": 16.1, "Bader_charge_e": 0.27}, "top_over_its_two_ends_eV": {"r²SCAN": [0.28, 0.28]}, "top_over_the_lowest_form_eV": {"r²SCAN": 0.28}}, {"hop": 2, "between_forms": ["A", "B"], "atoms_that_move_A": [["Cu", 2.39]], "Cu_at_the_top": {"neighbours_A": {"Cu": [2.33, 2.34, 2.35, 2.37]}, "next_atom_beyond_those_A": 2.7, "Voronoi_volume_A3": 14.5, "Bader_charge_e": 0.07}, "top_over_its_two_ends_eV": {"r²SCAN": [0.89, 0.38]}, "top_over_the_lowest_form_eV": {"r²SCAN": 0.89}}], "lowest_route_in_any_direction": {"hops_in_a_repeat": 7, "repeat_A": 2.53, "highest_hop": 2, "migration_barrier_eV": {"r²SCAN": 0.89, "PBEsol": 0.9, "RPBE": 0.76}}}, {"defect": "Pb as an interstitial, or on a site beside an interstitial Cu atom", "not_calculated": "The learned potential put this defect's forms, and any routes that it found, over 1 eV above another's."}], "at_the_interface": [{"defect": "Pb on a site", "searched": {"PET-MAD": {"starts": 20, "forms": 4}, "r²SCAN": {"forms": 2}}, "forms": [{"form": "A", "Pb": {"height_A": -2.85, "neighbours_A": {"Cu": [2.62, 2.62, 2.62, 2.64, 2.64, 2.64, 2.66, 2.66, 2.66, 2.69, 2.69, 2.69]}, "next_atom_beyond_those_A": 3.46, "Voronoi_volume_A3": 13.2, "from_the_nearest_Cu_site_A": 0.02, "Bader_charge_e": 0.13}, "over_the_lowest_form_eV": {"r²SCAN": 0.0}}, {"form": "B", "Pb": {"height_A": -2.92, "neighbours_A": {"Cu": [2.56, 2.61, 2.61, 2.62, 2.64, 2.64, 2.65, 2.66, 2.66, 2.67, 2.69, 2.72]}, "next_atom_beyond_those_A": 3.54, "Voronoi_volume_A3": 13.0, "from_the_nearest_Cu_site_A": 0.03, "Bader_charge_e": 0.14}, "over_the_lowest_form_eV": {"r²SCAN": 0.07}}], "lowest_form_over_the_lowest_state_of_Pb_here_eV": {"r²SCAN": 0.16, "PBEsol": 0.06, "RPBE": 0.23}}, {"defect": "Pb in place of Cu, with one Cu vacancy", "searched": {"PET-MAD": {"starts": 96, "forms": 56, "paths": 159}, "r²SCAN": {"forms": 11, "paths": 11, "further_tops_looked_at": 5}}, "forms": [{"form": "A", "Pb": {"height_A": -2.65, "neighbours_A": {"Cu": [2.57, 2.58, 2.58, 2.59, 2.63, 2.66, 2.7, 2.72, 2.78, 2.78, 2.84]}, "next_atom_beyond_those_A": 3.22, "Voronoi_volume_A3": 14.5, "from_the_nearest_Cu_site_A": 0.26, "Bader_charge_e": 0.17}, "emptiest_Cu_site_before_it_was_emptied": {"height_A": -0.77, "neighbours_A": {"N": [2.13, 2.14]}, "next_atom_beyond_those_A": 2.48, "Voronoi_volume_A3": 10.9}, "nearest_atom_to_that_site_now_A": 2.16, "Pb_to_that_A": 2.27, "over_the_lowest_form_eV": {"r²SCAN": 0.0}}, {"form": "B", "Pb": {"height_A": -0.99, "neighbours_A": {"N": [2.18, 2.62], "Cu": [2.53, 2.56, 2.6, 2.64, 2.71, 2.72, 2.81, 2.9]}, "next_atom_beyond_those_A": 3.14, "Voronoi_volume_A3": 14.1, "from_the_nearest_Cu_site_A": 0.46, "Bader_charge_e": 0.72}, "emptiest_Cu_site_before_it_was_emptied": {"height_A": -0.77, "neighbours_A": {"N": [2.13, 2.14]}, "next_atom_beyond_those_A": 2.48, "Voronoi_volume_A3": 10.9}, "nearest_atom_to_that_site_now_A": 2.15, "Pb_to_that_A": 2.15, "over_the_lowest_form_eV": {"r²SCAN": 0.49}}, {"form": "C", "Pb": {"height_A": -0.96, "neighbours_A": {"N": [2.25, 2.48, 2.94], "Cu": [2.51, 2.55, 2.59, 2.61, 2.77, 2.81, 2.85, 2.85]}, "next_atom_beyond_those_A": 3.13, "Voronoi_volume_A3": 14.0, "from_the_nearest_Cu_site_A": 0.35, "Bader_charge_e": 0.74}, "emptiest_Cu_site_before_it_was_emptied": {"height_A": -0.77, "neighbours_A": {"N": [2.13, 2.14]}, "next_atom_beyond_those_A": 2.48, "Voronoi_volume_A3": 10.9}, "nearest_atom_to_that_site_now_A": 2.18, "Pb_to_that_A": 2.24, "over_the_lowest_form_eV": {"r²SCAN": 0.5}}], "lowest_form_over_the_lowest_state_of_Pb_here_eV": {"r²SCAN": 0.0, "PBEsol": 0.0, "RPBE": 0.0}, "main_hops": [{"hop": 1, "between_forms": ["C", "B"], "atoms_that_move_A": [["Pb", 1.85]], "Pb_at_the_top": {"height_A": -1.07, "neighbours_A": {"N": [2.11], "Cu": [2.43, 2.5, 2.58, 2.77, 2.77]}, "next_atom_beyond_those_A": 3.08, "Voronoi_volume_A3": 15.4, "Bader_charge_e": 0.73}, "top_over_its_two_ends_eV": {"r²SCAN": [0.21, 0.21]}, "top_over_the_lowest_form_eV": {"r²SCAN": 0.71}}, {"hop": 2, "between_forms": ["one that isn't listed", "B"], "atoms_that_move_A": [["Cu", 2.14]], "Cu_at_the_top": {"height_A": -0.92, "neighbours_A": {"N": [1.94], "Cu": [2.29, 2.37, 2.41, 2.54]}, "next_atom_beyond_those_A": 2.83, "Voronoi_volume_A3": 13.3, "Bader_charge_e": 0.31}, "top_over_the_lowest_form_eV": {"r²SCAN": 1.06}}, {"hop": 3, "between_forms": ["one that isn't listed", "one that isn't listed"], "atoms_that_move_A": [["Cu", 2.32]], "Cu_at_the_top": {"height_A": -0.87, "neighbours_A": {"N": [1.93]}, "next_atom_beyond_those_A": 2.33, "Voronoi_volume_A3": 13.3, "Bader_charge_e": 0.32}, "top_over_the_lowest_form_eV": {"r²SCAN": 1.1}}, {"hop": 4, "between_forms": ["C", "B"], "atoms_that_move_A": [["Cu", 2.96]], "Cu_at_the_top": {"height_A": -0.82, "neighbours_A": {"N": [1.97], "Cu": [2.25]}, "next_atom_beyond_those_A": 2.52, "Voronoi_volume_A3": 13.6, "Bader_charge_e": 0.35}, "top_over_its_two_ends_eV": {"r²SCAN": [0.64, 0.65]}, "top_over_the_lowest_form_eV": {"r²SCAN": 1.14}}, {"hop": 5, "between_forms": ["one that isn't listed", "one that isn't listed"], "atoms_that_move_A": [["Cu", 2.35]], "Cu_at_the_top": {"height_A": -0.94, "neighbours_A": {"N": [1.92]}, "next_atom_beyond_those_A": 2.31, "Voronoi_volume_A3": 13.4, "Bader_charge_e": 0.31}, "top_over_the_lowest_form_eV": {"r²SCAN": 1.15}}], "lowest_route_along_[-101]": {"hops_in_a_repeat": 16, "repeat_A": {"[-101]": 2.53, "[1-21]": 4.38}, "highest_hop": 5, "migration_barrier_eV": {"r²SCAN": 1.15, "PBEsol": 1.17, "RPBE": 0.77}}, "lowest_route_along_[1-21]": {"hops_in_a_repeat": 16, "repeat_A": {"[-101]": 2.53, "[1-21]": 4.38}, "highest_hop": 5, "migration_barrier_eV": {"r²SCAN": 1.15, "PBEsol": 1.17, "RPBE": 0.77}}}, {"defect": "Pb as an interstitial, or on a site beside an interstitial Cu atom", "not_calculated": "The learned potential put this defect's forms, and any routes that it found, over 1 eV above another's."}], "result": {"in the perfect crystal": {"carried_in_r²SCAN_by": "Pb in place of Cu, with one Cu vacancy", "activation_energy_eV": {"r²SCAN": 1.52, "PBEsol": 1.63, "RPBE": 1.31}}, "along [-101]": {"carried_in_r²SCAN_by": "Pb in place of Cu, with one Cu vacancy", "activation_energy_eV": {"r²SCAN": 1.15, "PBEsol": 1.17, "RPBE": 0.77}}, "along [1-21]": {"carried_in_r²SCAN_by": "Pb in place of Cu, with one Cu vacancy", "activation_energy_eV": {"r²SCAN": 1.15, "PBEsol": 1.17, "RPBE": 0.77}}, "segregation_energy_eV_negative_if_bound": {"r²SCAN": -0.06, "PBEsol": 0.0, "RPBE": -0.26}, "easiest_top_over_the_lowest_state_in_the_perfect_crystal_eV": {"r²SCAN": 1.08, "PBEsol": 1.18, "RPBE": 0.52}, "easiest_direction_less_the_perfect_crystal_eV": {"r²SCAN": -0.38, "PBEsol": -0.45, "RPBE": -0.54}, "agreement": "The methods agree on the sign. In r²SCAN, PBEsol and RPBE the activation energy is lower along the interface. They span 0.16 eV, or 30% of the largest.", "with_the_segregation_energy_counted": {"about": "That difference plus the segregation energy is the change in the activation energy of the flux of Pb, while it's dilute and in equilibrium with the perfect crystal. A strongly bound one soon fills its sites, and then gains less.", "easiest_direction_less_the_perfect_crystal_eV": {"r²SCAN": -0.44, "PBEsol": -0.45, "RPBE": -0.8}, "agreement": "The methods agree on the sign. In r²SCAN, PBEsol and RPBE that flux has a lower activation energy along the interface. They span 0.36 eV, or 45% of the largest."}, "log10_rates": {"about": "The common logarithm of (kT/h) exp(−E/kT), per second, with that activation energy as E. The prefactor is assumed, and entropies and correlation are left out, so it may be off by a few powers of ten.", "at_100_C": {"easiest direction": {"r²SCAN": -2.6, "PBEsol": -2.9, "RPBE": 2.5, "spread": 5.4}, "perfect crystal": {"r²SCAN": -7.6, "PBEsol": -9.1, "RPBE": -4.8, "spread": 4.3}}, "at_400_C": {"easiest direction": {"r²SCAN": 4.5, "PBEsol": 4.4, "RPBE": 7.4, "spread": 3.0}, "perfect crystal": {"r²SCAN": 1.8, "PBEsol": 0.9, "RPBE": 3.3, "spread": 2.4}}}}, "structures": {"of": "Pb in place of Cu, with one Cu vacancy, at the interface, relaxed in r²SCAN", "cell_A": [[7.5849, 4.3791, 0.0], [-7.5849, 4.3791, 0.0], [0.0, 0.0, 23.9352]], "interface_at_z_A": 11.97, "symbols": "Ta Ta Ta N N N Ta Ta Ta N N N Ta Ta Ta N N N Cu Cu Cu Cu Cu Cu Cu Cu Cu Cu Cu Cu N N N Ta Ta Ta N N N Ta Ta Ta N N N N N N Ta Ta Ta N N N Ta Ta Ta N N N N N N Ta Ta Ta N N N Ta Ta Ta N N N Cu Cu Cu Cu Cu Cu Cu Cu Cu Cu Cu Cu Cu Cu Cu Cu Cu Cu Cu Cu Cu Cu Cu Cu Cu Cu Cu Cu Cu Cu Cu Cu Cu Cu Cu Cu Cu Cu Cu Cu Cu Cu Cu Cu Cu Cu Cu Cu Cu Cu Cu Cu Cu Cu Cu Cu Cu Cu Cu Cu Cu Cu Cu Cu Cu Cu Cu Cu Cu Cu Pb", "lowest_form_A": [[-1.68, 2.92, 19.83], [3.37, 0.01, 19.83], [0.84, 1.46, 19.83], [1.68, 2.92, 20.98], [1.68, 0.0, 21.09], [-0.84, 1.46, 21.1], [-4.21, 7.3, 19.83], [0.84, 4.39, 19.83], [-1.69, 5.84, 19.83], [-0.84, 7.3, 20.98], [-0.84, 4.38, 21.09], [-3.37, 5.84, 21.1], [0.85, 7.3, 19.83], [5.9, 4.39, 19.83], [3.37, 5.84, 19.83], [4.21, 7.3, 20.98], [4.21, 4.38, 21.09], [1.68, 5.84, 21.1], [1.68, 2.92, 22.86], [2.97, 0.68, 22.65], [0.45, 0.78, 22.65], [-0.9, 2.92, 22.65], [-0.84, 7.3, 22.86], [0.45, 5.06, 22.65], [-2.08, 5.16, 22.65], [-3.43, 7.3, 22.65], [4.21, 7.3, 22.86], [5.5, 5.06, 22.65], [2.98, 5.16, 22.65], [1.63, 7.3, 22.65], [1.67, 2.92, 12.86], [1.71, -0.01, 12.76], [-0.88, 1.49, 12.8], [-1.69, 2.93, 14.05], [3.37, 0.01, 14.02], [0.83, 1.45, 13.98], [1.68, 2.93, 15.51], [1.68, 0.01, 15.5], [-0.85, 1.46, 15.51], [3.37, 2.92, 16.93], [3.37, 0.0, 16.93], [0.84, 1.46, 16.92], [1.68, 2.92, 18.34], [1.68, 0.0, 18.34], [-0.84, 1.46, 18.35], [-0.85, 7.31, 12.86], [-0.85, 4.4, 12.78], [-3.38, 5.84, 12.77], [-4.22, 7.31, 14.02], [0.84, 4.39, 14.02], [-1.69, 5.85, 14.02], [-0.84, 7.31, 15.51], [-0.84, 4.39, 15.51], [-3.37, 5.85, 15.51], [0.84, 7.3, 16.92], [0.84, 4.38, 16.93], [-1.69, 5.85, 16.93], [-0.84, 7.3, 18.34], [-0.84, 4.38, 18.35], [-3.37, 5.84, 18.35], [4.21, 7.3, 12.88], [4.19, 4.38, 12.78], [1.68, 5.84, 12.76], [0.84, 7.31, 14.0], [5.9, 4.39, 14.03], [3.36, 5.84, 14.03], [4.21, 7.3, 15.52], [4.21, 4.38, 15.51], [1.68, 5.85, 15.51], [5.9, 7.3, 16.93], [5.9, 4.38, 16.93], [3.37, 5.84, 16.93], [4.21, 7.3, 18.34], [4.21, 4.38, 18.34], [1.68, 5.84, 18.34], [2.96, 2.16, 0.83], [4.24, 0.01, 0.84], [1.69, -0.01, 0.77], [0.4, 2.19, 0.83], [-0.83, 1.45, 2.88], [-2.09, 3.63, 2.87], [0.44, 3.64, 2.86], [1.7, 1.44, 2.86], [0.45, 0.7, 4.92], [-0.82, 2.9, 4.93], [1.72, 2.9, 4.92], [2.98, 0.71, 4.93], [1.72, -0.04, 6.97], [0.48, 2.17, 6.94], [3.01, 2.18, 6.98], [4.23, -0.02, 7.01], [0.47, 3.7, 9.04], [1.86, 1.41, 9.02], [-2.1, 3.69, 9.08], [1.63, 2.84, 10.99], [2.89, 0.66, 11.22], [-0.92, 2.94, 11.36], [0.43, 6.54, 0.83], [1.71, 4.39, 0.83], [-0.84, 4.37, 0.77], [-2.12, 6.57, 0.83], [-3.36, 5.83, 2.89], [-4.61, 8.02, 2.87], [-2.09, 8.02, 2.87], [-0.83, 5.81, 2.87], [-2.09, 5.08, 4.94], [-3.33, 7.28, 4.93], [-0.82, 7.26, 4.92], [0.45, 5.07, 4.92], [-0.82, 4.34, 6.98], [-2.08, 6.52, 7.0], [0.46, 6.5, 6.98], [1.73, 4.36, 7.0], [-2.16, 7.92, 9.07], [-0.81, 5.8, 9.07], [-3.34, 5.8, 9.14], [-4.62, 8.02, 9.08], [-0.84, 7.29, 10.99], [0.46, 5.07, 11.2], [-2.1, 5.16, 11.21], [-3.47, 7.25, 11.2], [5.49, 6.54, 0.83], [6.76, 4.39, 0.83], [4.22, 4.37, 0.77], [2.93, 6.57, 0.84], [1.7, 5.82, 2.89], [0.44, 8.01, 2.86], [2.96, 8.02, 2.87], [4.23, 5.82, 2.87], [2.98, 5.09, 4.94], [1.71, 7.27, 4.93], [4.23, 7.28, 4.93], [5.5, 5.09, 4.93], [4.25, 4.36, 6.99], [2.97, 6.54, 7.01], [5.49, 6.55, 6.98], [6.77, 4.31, 6.94], [2.96, 7.98, 9.07], [4.19, 5.79, 9.07], [1.72, 5.8, 9.14], [0.52, 7.88, 9.01], [4.2, 7.29, 11.01], [5.46, 5.01, 11.35], [2.95, 5.14, 11.21], [1.6, 7.33, 11.22], [-0.7, 1.36, 9.32]], "top_of_the_easiest_route_A": [[-1.68, 2.92, 19.83], [3.37, 0.01, 19.83], [0.84, 1.46, 19.83], [1.68, 2.92, 20.98], [1.68, 0.0, 21.09], [-0.84, 1.46, 21.1], [-4.21, 7.3, 19.83], [0.84, 4.39, 19.83], [-1.69, 5.84, 19.83], [-0.84, 7.3, 20.98], [-0.84, 4.38, 21.09], [-3.37, 5.84, 21.1], [0.85, 7.3, 19.83], [5.9, 4.39, 19.83], [3.37, 5.84, 19.83], [4.21, 7.3, 20.98], [4.21, 4.38, 21.09], [1.68, 5.84, 21.1], [1.68, 2.92, 22.86], [2.97, 0.68, 22.65], [0.45, 0.78, 22.65], [-0.9, 2.92, 22.65], [-0.84, 7.3, 22.86], [0.45, 5.06, 22.65], [-2.08, 5.16, 22.65], [-3.43, 7.3, 22.65], [4.21, 7.3, 22.86], [5.5, 5.06, 22.65], [2.98, 5.16, 22.65], [1.63, 7.3, 22.65], [1.7, 2.92, 12.85], [1.66, 0.03, 12.87], [-0.83, 1.48, 12.8], [-1.68, 2.94, 14.03], [3.38, 0.02, 14.08], [0.84, 1.48, 14.06], [1.69, 2.93, 15.52], [1.69, 0.01, 15.54], [-0.84, 1.47, 15.52], [3.38, 2.93, 16.93], [3.38, 0.01, 16.94], [0.84, 1.47, 16.94], [1.69, 2.93, 18.34], [1.69, 0.0, 18.35], [-0.84, 1.47, 18.35], [-0.81, 7.31, 12.87], [-0.83, 4.39, 12.76], [-3.34, 5.86, 12.8], [-4.2, 7.32, 14.02], [0.86, 4.39, 14.01], [-1.68, 5.84, 14.03], [-0.84, 7.31, 15.52], [-0.84, 4.39, 15.51], [-3.36, 5.85, 15.52], [0.85, 7.3, 16.93], [0.85, 4.39, 16.92], [-1.68, 5.85, 16.93], [-0.84, 7.3, 18.34], [-0.84, 4.38, 18.35], [-3.37, 5.85, 18.35], [4.21, 7.33, 12.86], [4.26, 4.38, 12.78], [1.67, 5.86, 12.79], [0.85, 7.31, 14.03], [5.91, 4.39, 14.02], [3.38, 5.84, 13.98], [4.22, 7.31, 15.52], [4.22, 4.39, 15.51], [1.69, 5.84, 15.51], [5.9, 7.31, 16.93], [5.9, 4.39, 16.93], [3.37, 5.85, 16.92], [4.22, 7.3, 18.34], [4.21, 4.39, 18.34], [1.69, 5.84, 18.34], [2.94, 2.15, 0.82], [4.22, 0.0, 0.82], [1.67, -0.02, 0.76], [0.38, 2.18, 0.82], [-0.87, 1.43, 2.89], [-2.12, 3.62, 2.85], [0.39, 3.62, 2.86], [1.66, 1.41, 2.84], [0.38, 0.68, 4.92], [-0.89, 2.88, 4.91], [1.65, 2.85, 4.89], [2.92, 0.68, 4.89], [1.65, -0.07, 6.94], [0.33, 2.13, 6.94], [2.91, 2.12, 6.94], [4.18, -0.05, 6.95], [0.33, 3.58, 9.03], [1.55, 1.44, 8.91], [-0.95, 1.4, 9.13], [-2.12, 3.63, 9.02], [1.63, 2.9, 10.97], [0.21, 0.75, 11.2], [-0.89, 2.89, 11.2], [0.42, 6.53, 0.82], [1.69, 4.38, 0.83], [-0.86, 4.36, 0.76], [-2.14, 6.56, 0.82], [-3.39, 5.81, 2.87], [-4.65, 7.99, 2.85], [-2.13, 8.0, 2.86], [-0.87, 5.8, 2.86], [-2.14, 5.07, 4.91], [-3.4, 7.25, 4.92], [-0.87, 7.26, 4.91], [0.39, 5.06, 4.91], [-0.88, 4.34, 6.96], [-2.12, 6.52, 6.96], [0.38, 6.52, 6.95], [1.64, 4.27, 6.93], [-2.14, 7.96, 9.09], [-0.86, 5.79, 9.04], [-3.35, 5.83, 8.98], [-4.68, 7.96, 9.02], [-0.76, 7.26, 11.0], [0.38, 4.97, 11.17], [-2.06, 5.2, 11.19], [-3.48, 7.31, 11.2], [5.47, 6.53, 0.83], [6.74, 4.38, 0.83], [4.2, 4.36, 0.76], [2.92, 6.56, 0.82], [1.66, 5.8, 2.87], [0.41, 8.0, 2.85], [2.93, 8.0, 2.85], [4.19, 5.8, 2.86], [2.92, 5.03, 4.89], [1.66, 7.25, 4.9], [4.19, 7.25, 4.9], [5.45, 5.06, 4.94], [4.18, 4.3, 6.98], [2.91, 6.44, 6.9], [5.42, 6.51, 7.01], [6.7, 4.33, 7.01], [2.92, 7.77, 8.87], [4.14, 5.69, 9.07], [1.59, 5.68, 8.92], [0.42, 7.98, 9.04], [4.37, 7.18, 10.97], [5.36, 4.97, 11.21], [2.16, 6.44, 11.03], [2.8, 0.45, 10.99]]}, "run_times": ["search for forms and paths on the learned potential PET-MAD, 14 runs (107 to 147 atoms): 2 to 5,252 s each on 8 vCPUs (AMD EPYC, Intel Xeon).", "search for forms and paths on the learned potential PET-MAD, 2 runs (146 to 148 atoms): 1,261 to 8,072 s each on 16 vCPUs (AMD EPYC).", "force constants on the learned potential PET-MAD, from which DFT's optimiser starts, 8 runs (146 to 147 atoms): 44 to 260 s each on 8 vCPUs (AMD EPYC, Intel Xeon).", "r²SCAN relaxations of forms, paths and saddles in the DFT code, 11 runs (146 to 147 atoms): 28 to 153 s each on one H100.", "r²SCAN single point, with a search for lower electronic states, in the DFT code, 16 runs (107 to 147 atoms): 36 to 81 s each on one H100.", "PBEsol stresses of the perfect crystal, for its lattice, in the DFT code (1 atoms): 4 s on 16 vCPUs (AMD EPYC).", "PBEsol single point, with a search for lower electronic states, in the DFT code, 8 runs (107 to 147 atoms): 24 to 40 s each on one H100.", "RPBE stresses of the perfect crystal, for its lattice, in the DFT code (1 atoms): 5 s on 16 vCPUs (AMD EPYC).", "RPBE single point, with a search for lower electronic states, in the DFT code, 8 runs (107 to 147 atoms): 24 to 40 s each on one H100.", "r²SCAN single point, with a search for lower electronic states, in the DFT code (147 atoms): 881 s on 16 vCPUs (AMD EPYC).", "PBEsol single point, with a search for lower electronic states, in the DFT code (147 atoms): 477 s on 16 vCPUs (AMD EPYC).", "RPBE single point, with a search for lower electronic states, in the DFT code (147 atoms): 590 s on 16 vCPUs (AMD EPYC).", "r²SCAN relaxations of forms, paths and saddles in the DFT code, 5 runs (107 to 108 atoms): 243 to 507 s each on 8 vCPUs (AMD EPYC 9755)."]}